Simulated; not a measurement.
{"material": "amorphous SiO₂/largely crystalline HfO₂ with an oxide layer of 50% La and 50% Nb", "family": "dipole layers between amorphous silica and largely crystalline hafnia", "design": {"dopant": "La", "codopant": "Nb", "share": 50}, "added_cations_1e14_per_cm2": {"La": 3.63, "Nb": 3.63}, "method": "Learned potentials made this structure. NEP89 quenched the two films, and PET-MAD relaxed them, and then, with every mass set to 25 u, melted the middle of the stack at 5000 K, held it at 3200 K for 4.5 ps, cooled it to 1400 K in 9 ps and then to 100 K, and relaxed it. r²SCAN at 500 eV (PAW, Γ point, dipole correction) then relaxed it for up to 12 steps, towards 0.12 eV/Å. Atoms tagged 0 stayed where the potentials put them, and those tagged 2 moved as one body. The undoped stacks' and crystalline oxides' values were calculated beforehand in the DFT code, with the same PAW files. A threshold shift is the vacuum step of a blank, which is the same stack with a layer of HfO₂, less this stack's.", "check_against_measurements": "This method missed its check: for six elements, differences between mean shifts were 0.32 V off, where 0.25 was allowed and predicting no change gives 0.44. That supports a large change's direction, and not its size. The other quantities are unchecked. No measured shift was compared for Nb.", "limits": "There is no silicon channel, gate metal or fixed charge, and the layer was put at the interface by hand. The potentials have no explicit long-range electrostatics. PET-MAD's energies favour large dipoles more than r²SCAN's do, so it probably exaggerates differences between layers. The slab's free faces can set its gap. The melt's height is fixed by an assumed volume for each oxide, which the added thickness mostly repeats.", "note": "This is one small glass. Its step scatters from glass to glass by 0.6 to 1.2 V, depending on the layer, so only the mean of many is a prediction. A state's shares are as the DFT code divides it among the atoms, and another division would give other shares.", "zero_of_the_shifts": "The blank only adds HfO₂ to HfO₂, which should shift nothing, yet its vacuum step lies 0.26 ± 0.05 V from that of the stack with no layer, for an unknown cause. So the zero of these shifts is unsure by about that much, and those from the blank were mostly more negative than the measured ones.", "threshold_shift_of_all_cells_V": {"mean": -0.347, "standard_error": 0.067, "cells": 127, "mean_from_the_stack_with_no_layer": -0.077}, "r2SCAN": {"vacuum_step_hafnia_less_silica_eV": -1.083, "slab_gap_eV": 3.127, "highest_filled_state_shares": {"O": 0.95, "Si": 0.0, "Hf": 0.05, "La": 0.0, "Nb": 0.0}, "lowest_empty_state_shares": {"O": 0.37, "Si": 0.0, "Hf": 0.11, "La": 0.02, "Nb": 0.5}, "threshold_shift_V": 0.535, "largest_force_left_eV_per_angstrom": 0.117, "dopants": {"La": {"effective_coordination_number": 5.41, "oxygen_bond_angstrom": 2.417, "share_of_its_oxygens_on_Si": 0.23, "share_of_its_oxygens_on_Hf": 0.77}, "Nb": {"effective_coordination_number": 5.02, "oxygen_bond_angstrom": 1.95, "share_of_its_oxygens_on_Si": 0.21, "share_of_its_oxygens_on_Hf": 0.63}}, "Si_O_Si_bridges": 43, "oxygens_on_one_Si": 10, "O_O_bonds": 0}, "structure_from_the_learned_potentials": {"cell_angstrom": [10.5, 10.5, 30.0], "elements": "O O Si Si O O O O O Si O O O Si Si Si O O Si O Si O O Si O Si O Si O O O O O O O Si Si O Si O Si Si Si O O O Si Si O Si O O O O Si O O Si O O O O O O Si O O O O O Si O Hf O O O O Hf Hf Hf O O O O O Hf O Hf O Hf O O O O Hf Hf O O Hf O O O Hf Hf Hf O O O O Hf O O Hf O O Hf Hf O O O O O O O O Hf O Hf O O O O Hf O O O Hf Hf O Hf O O Hf O O La O Nb O O O O O O La Nb O Nb O O O Nb O O O La O La", "tags": "010111000101001111101011001110110110000000100001010000011011101101010011221212221111212121112222121211121222112221121122122111121112122122211212111111111111111111111111", "positions_angstrom": [[4.548, 9.423, 6.397], [9.838, 3.504, 9.456], [1.286, 8.733, 9.006], [0.552, 2.511, 9.885], [3.464, 0.444, 14.762], [3.914, 2.536, 11.083], [8.358, 1.677, 8.567], [8.595, 7.397, 7.86], [8.01, 4.345, 7.672], [4.929, 5.459, 10.058], [7.079, 8.586, 5.907], [0.165, 1.403, 11.001], [4.397, 6.359, 8.784], [4.321, 5.8, 7.287], [5.974, 10.099, 13.05], [6.881, 2.155, 14.653], [8.826, 8.749, 10.043], [2.476, 8.643, 14.016], [7.73, 6.18, 11.378], [0.946, 1.65, 8.549], [9.348, 7.389, 9.277], [2.76, 8.645, 8.318], [5.935, 1.407, 9.804], [2.732, 1.597, 15.702], [8.089, 6.135, 5.681], [7.242, 4.876, 6.328], [7.084, 9.867, 11.862], [4.726, 2.489, 9.678], [6.369, 3.642, 14.201], [6.336, 0.711, 5.425], [4.398, 10.019, 12.525], [3.704, 5.183, 11.099], [6.229, 2.314, 7.464], [6.06, 9.093, 14.273], [2.518, 3.886, 13.004], [0.662, 1.818, 6.938], [0.393, 9.435, 6.331], [3.767, 2.085, 8.399], [6.037, 2.273, 5.867], [2.039, 2.406, 6.362], [8.977, 3.139, 8.136], [6.831, 1.205, 8.465], [0.608, 10.448, 11.552], [0.237, 0.528, 6.032], [6.647, 10.227, 7.844], [4.456, 2.57, 5.726], [3.451, 2.866, 6.981], [8.438, 9.009, 11.609], [1.895, 8.942, 5.889], [2.91, 3.783, 11.46], [9.952, 2.892, 6.853], [6.951, 3.549, 5.355], [3.434, 4.455, 7.264], [9.718, 8.455, 5.738], [8.378, 7.651, 6.273], [5.358, 3.991, 9.493], [1.654, 3.537, 10.468], [3.227, 8.516, 6.744], [9.788, 9.725, 12.206], [10.427, 6.903, 16.221], [1.786, 0.203, 12.634], [3.613, 6.975, 6.417], [3.367, 3.1, 15.559], [6.182, 6.145, 10.84], [6.135, 9.835, 6.346], [8.765, 6.137, 10.129], [0.512, 7.299, 9.182], [8.09, 7.534, 12.217], [0.296, 9.447, 7.944], [5.799, 5.492, 6.721], [3.039, 10.075, 13.421], [1.3, 9.529, 10.402], [1.494, 0.098, 23.115], [5.329, 8.853, 22.636], [5.739, 7.879, 18.433], [0.126, 0.102, 24.588], [1.497, 7.138, 21.02], [9.331, 1.848, 24.215], [1.494, 7.098, 23.114], [9.331, 8.847, 24.218], [2.78, 8.32, 16.806], [8.715, 6.673, 18.095], [3.367, 5.08, 19.816], [5.224, 7.037, 15.987], [5.374, 7.101, 24.594], [6.751, 6.489, 17.26], [8.186, 0.098, 24.644], [5.137, 5.465, 20.504], [2.606, 1.848, 22.832], [8.385, 5.536, 20.467], [1.329, 6.138, 18.443], [5.765, 4.624, 16.893], [0.127, 7.101, 24.589], [8.186, 3.599, 24.642], [4.079, 8.847, 24.219], [6.743, 7.099, 23.12], [8.541, 3.688, 21.246], [0.079, 5.354, 22.631], [1.45, 5.293, 20.262], [7.854, 1.849, 22.832], [10.169, 4.585, 14.216], [6.191, 1.522, 18.811], [6.915, 3.254, 17.759], [1.494, 3.599, 23.115], [5.752, 8.693, 20.309], [8.185, 7.098, 24.645], [5.375, 0.1, 24.593], [7.855, 5.35, 22.831], [0.085, 8.74, 18.706], [2.266, 0.869, 19.196], [7.857, 8.848, 22.832], [5.375, 3.6, 24.594], [4.078, 5.348, 24.22], [3.369, 2.224, 19.93], [8.542, 2.289, 18.89], [4.079, 1.847, 24.221], [5.119, 1.727, 20.554], [6.732, 6.881, 21.012], [0.08, 8.853, 22.632], [5.328, 5.353, 22.637], [10.035, 4.617, 19.475], [0.126, 3.6, 24.587], [2.934, 3.599, 24.642], [6.276, 1.096, 13.626], [0.593, 1.846, 18.861], [9.979, 2.542, 20.528], [5.822, 3.549, 20.906], [6.744, 0.098, 23.121], [6.474, 0.15, 20.949], [0.186, 9.235, 15.914], [1.226, 3.46, 21.071], [2.934, 0.098, 24.643], [1.504, 4.009, 14.772], [0.079, 1.853, 22.63], [2.608, 8.849, 22.828], [1.376, 10.182, 20.644], [9.33, 5.348, 24.217], [6.742, 3.599, 23.12], [5.328, 1.854, 22.636], [10.228, 5.312, 17.529], [8.586, 3.962, 16.916], [2.933, 7.098, 24.642], [9.945, 8.965, 20.598], [2.606, 5.349, 22.83], [2.216, 5.975, 15.118], [5.27, 9.264, 16.308], [2.685, 0.916, 17.178], [9.403, 8.465, 17.159], [7.988, 4.961, 12.402], [1.243, 1.89, 15.066], [4.162, 10.039, 19.654], [4.297, 7.368, 20.65], [6.788, 5.142, 19.087], [7.63, 5.845, 15.244], [2.626, 8.095, 19.266], [1.625, 7.803, 15.537], [7.638, 8.347, 16.543], [8.3, 4.512, 14.223], [8.724, 10.46, 17.623], [0.772, 3.882, 16.659], [9.405, 7.111, 20.896], [7.86, 0.466, 19.267], [6.598, 1.875, 16.228], [8.496, 2.465, 14.535], [7.936, 9.065, 19.671], [9.975, 1.848, 16.698], [9.24, 0.53, 20.613], [4.691, 5.133, 14.934]]}, "structure_after_r2SCAN": {"cell_angstrom": [10.5, 10.5, 30.0], "elements": "O O Si Si O O O O O Si O O O Si Si Si O O Si O Si O O Si O Si O Si O O O O O O O Si Si O Si O Si Si Si O O O Si Si O Si O O O O Si O O Si O O O O O O Si O O O O O Si O Hf O O O O Hf Hf Hf O O O O O Hf O Hf O Hf O O O O Hf Hf O O Hf O O O Hf Hf Hf O O O O Hf O O Hf O O Hf Hf O O O O O O O O Hf O Hf O O O O Hf O O O Hf Hf O Hf O O Hf O O La O Nb O O O O O O La Nb O Nb O O O Nb O O O La O La", "tags": "010111000101001111101011001110110110000000100001010000011011101101010011221212221111212121112222121211121222112221121122122111121112122122211212111111111111111111111111", "positions_angstrom": [[4.548, 9.423, 6.397], [9.838, 3.492, 9.458], [1.286, 8.733, 9.006], [0.552, 2.501, 9.891], [3.523, 0.262, 14.666], [3.936, 2.525, 11.064], [8.358, 1.677, 8.567], [8.595, 7.397, 7.86], [8.01, 4.345, 7.672], [4.945, 5.458, 10.046], [7.079, 8.586, 5.907], [0.172, 1.394, 11.012], [4.397, 6.359, 8.784], [4.321, 5.8, 7.287], [5.911, 9.965, 12.921], [6.892, 1.963, 14.512], [8.844, 8.714, 10.029], [2.508, 8.468, 13.89], [7.756, 6.131, 11.348], [0.946, 1.65, 8.549], [9.36, 7.363, 9.269], [2.76, 8.645, 8.318], [5.944, 1.408, 9.8], [2.784, 1.398, 15.619], [8.089, 6.135, 5.681], [7.242, 4.876, 6.328], [7.047, 9.758, 11.758], [4.742, 2.489, 9.665], [6.398, 3.468, 14.097], [6.336, 0.711, 5.425], [4.352, 9.886, 12.366], [3.721, 5.171, 11.085], [6.229, 2.314, 7.464], [5.998, 8.953, 14.137], [2.599, 3.824, 12.986], [0.662, 1.818, 6.938], [0.393, 9.435, 6.331], [3.767, 2.085, 8.399], [6.037, 2.273, 5.867], [2.039, 2.406, 6.362], [8.977, 3.139, 8.136], [6.831, 1.205, 8.465], [0.587, 10.426, 11.556], [0.237, 0.528, 6.032], [6.647, 10.227, 7.844], [4.456, 2.57, 5.726], [3.451, 2.866, 6.981], [8.436, 8.953, 11.584], [1.895, 8.942, 5.889], [2.936, 3.764, 11.435], [9.952, 2.892, 6.853], [6.951, 3.549, 5.355], [3.434, 4.455, 7.264], [9.718, 8.455, 5.738], [8.378, 7.651, 6.273], [5.368, 3.992, 9.469], [1.662, 3.527, 10.465], [3.227, 8.516, 6.744], [9.757, 9.709, 12.194], [10.45, 6.67, 16.112], [1.765, 0.125, 12.641], [3.613, 6.975, 6.417], [3.396, 2.901, 15.492], [6.204, 6.146, 10.81], [6.135, 9.835, 6.346], [8.786, 6.095, 10.098], [0.512, 7.299, 9.182], [8.14, 7.469, 12.199], [0.296, 9.447, 7.944], [5.799, 5.492, 6.721], [3.039, 9.923, 13.33], [1.284, 9.524, 10.397], [1.5, -0.28, 22.983], [5.334, 8.474, 22.504], [5.751, 7.622, 18.292], [0.131, -0.276, 24.456], [1.511, 6.765, 20.89], [9.336, 1.47, 24.083], [1.499, 6.72, 22.982], [9.336, 8.468, 24.086], [2.768, 8.123, 16.679], [8.713, 6.413, 17.937], [3.392, 4.691, 19.726], [5.249, 6.803, 15.853], [5.38, 6.723, 24.462], [6.758, 6.229, 17.129], [8.191, -0.28, 24.512], [5.158, 5.092, 20.382], [2.611, 1.47, 22.7], [8.401, 5.18, 20.379], [1.377, 5.799, 18.321], [5.8, 4.38, 16.765], [0.132, 6.723, 24.457], [8.191, 3.22, 24.51], [4.084, 8.469, 24.087], [6.748, 6.72, 22.988], [8.575, 3.323, 21.13], [0.084, 4.976, 22.499], [1.465, 4.931, 20.124], [7.859, 1.47, 22.7], [10.186, 4.348, 14.078], [6.2, 1.202, 18.668], [6.927, 2.985, 17.642], [1.499, 3.22, 22.982], [5.787, 8.349, 20.18], [8.191, 6.719, 24.513], [5.38, -0.278, 24.461], [7.86, 4.971, 22.699], [0.089, 8.407, 18.567], [2.296, 0.538, 19.066], [7.862, 8.469, 22.7], [5.38, 3.222, 24.462], [4.083, 4.97, 24.088], [3.362, 1.877, 19.86], [8.547, 1.987, 18.759], [4.084, 1.469, 24.089], [5.123, 1.353, 20.42], [6.748, 6.533, 20.887], [0.085, 8.474, 22.5], [5.333, 4.975, 22.505], [10.042, 4.299, 19.337], [0.131, 3.221, 24.455], [2.939, 3.221, 24.51], [6.21, 0.964, 13.478], [0.613, 1.488, 18.722], [9.999, 2.187, 20.388], [5.847, 3.172, 20.751], [6.749, -0.281, 22.989], [6.505, -0.202, 20.818], [0.188, 9.006, 15.783], [1.234, 3.1, 20.939], [2.939, -0.28, 24.511], [1.494, 3.811, 14.706], [0.084, 1.475, 22.498], [2.613, 8.47, 22.696], [1.4, 9.808, 20.498], [9.336, 4.97, 24.084], [6.748, 3.22, 22.988], [5.333, 1.475, 22.504], [10.231, 5.066, 17.417], [8.59, 3.691, 16.79], [2.938, 6.72, 24.51], [9.956, 8.621, 20.462], [2.611, 4.97, 22.698], [2.202, 5.772, 15.041], [5.249, 9.036, 16.206], [2.798, 0.686, 17.078], [9.395, 8.194, 17.021], [7.978, 4.867, 12.318], [1.29, 1.668, 14.99], [4.191, 9.718, 19.531], [4.338, 7.006, 20.489], [6.822, 4.829, 18.968], [7.693, 5.642, 15.158], [2.65, 7.753, 19.15], [1.623, 7.619, 15.397], [7.643, 8.105, 16.39], [8.315, 4.318, 14.112], [8.72, 10.182, 17.494], [0.763, 3.629, 16.561], [9.422, 6.763, 20.759], [7.87, 0.157, 19.138], [6.632, 1.638, 16.084], [8.504, 2.249, 14.374], [7.968, 8.743, 19.522], [9.963, 1.576, 16.559], [9.258, 0.195, 20.482], [4.655, 4.912, 14.818]]}, "run_times": ["melt and quench of 2 cells with the learned potential PET-MAD, 64 runs (168 atoms): 2,417 to 5,120 s each on 4 vCPUs (AMD EPYC, Intel Xeon).", "r²SCAN relaxation, 127 runs (168 atoms): 125 to 1,059 s each on 16 vCPUs (AMD EPYC, Intel Xeon).", "HSE06 single point, 4 runs (168 atoms): 414 to 1,059 s each on 16 vCPUs (AMD EPYC, Intel Xeon)."]}